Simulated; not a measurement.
{"series": "Core levels after adsorption of the methylaluminium chlorides on TiN(111), with a full layer of O in the places of the next N, and H on one O in three", "what_changes": "the number of Cl", "about": "These values are gathered from the members' own records, and the series may have further members that aren't given here. A pair of members is compared in the methods that have both. The methods disagree on it if two put it in opposite orders, each by more than any stated margin, and it's otherwise too close to tell if one is within that margin. Signs are counted likewise. A percentage is null where the mean size is within the margin. Agreement between methods doesn't show that they're right.", "quantities": [{"quantity": "Al 2p3/2 binding energy from the Fermi level, in eV", "methods_and_checks": ["Plane-wave PAW DFT in VASP 6.6.1, as the difference of total energies with and without a core hole, corrected on a surface for the hole's periodic images. Each functional takes the same structure, which r²SCAN+rVV10 in our DFT code relaxed, mostly from a learned potential's proposal. Each element's binding energies are tied to one measured line, so the functionals' agreement on their size shows little, and it's their changes between members that test them. The runs have a frozen core, and on our test molecules r²SCAN's 2p shifts of Al, Si, P and S were on average 6 to 7% larger than all-electron PySCF's, by up to 0.6 eV, and some metals' were off by as large a share or more. A small shift whose initial- and final-state parts nearly cancel can be off by a larger one. A member with unlike atoms of an element gives the sort that its note names. Unless the quantity names an element, that atom can be of another element from one member to the next, as the one that binds comes first. Outside metals each face has its own zero, its vacuum level, so a change of binding energy between faces includes that of their potentials, and spectra wouldn't show it as it stands. Members can differ in their site and coverage, and their own records have the known errors."], "members": [{"member": "AlMe3", "note": "2p3/2 of Al in AlMe3, bonded to 3 C, and to O of the surface; its sort is unchecked against measurements", "r²SCAN": 72.7, "RPBE": 72.69, "PBEsol": 72.58}, {"member": "AlMe2Cl", "note": "2p3/2 of Al in AlMe2Cl, bonded to 2 C and Cl, and to O of the surface; its sort is unchecked against measurements", "r²SCAN": 73.6, "RPBE": 73.55, "PBEsol": 73.43}, {"member": "AlCl3", "note": "2p3/2 of Al in AlCl3, bonded to 3 Cl, and to O of the surface; its sort is unchecked against measurements", "r²SCAN": 75.35, "RPBE": 75.17, "PBEsol": 75.04}], "agreement": {"margin": 0.1, "all methods": {"on_each_member's_sign": {"agree": 3, "disagree": 0}, "on_each_pair's_order": {"agree": 3, "disagree": 0}}, "RPBE against r²SCAN": {"on_each_member's_sign": {"agree": 3, "disagree": 0}, "on_each_pair's_order": {"agree": 3, "disagree": 0}, "mean_difference": -0.08, "mean_absolute_difference_as_percent_of_the_mean_size": 0.1, "mean_absolute_difference_in_changes_between_members_as_percent_of_their_mean_size": 6.4}, "PBEsol against r²SCAN": {"on_each_member's_sign": {"agree": 3, "disagree": 0}, "on_each_pair's_order": {"agree": 3, "disagree": 0}, "mean_difference": -0.2, "mean_absolute_difference_as_percent_of_the_mean_size": 0.3, "mean_absolute_difference_in_changes_between_members_as_percent_of_their_mean_size": 7.2}}}, {"quantity": "shift of the named atom's line from the free molecule's, in eV", "methods_and_checks": ["Plane-wave PAW DFT in VASP 6.6.1, as the difference of total energies with and without a core hole, corrected on a surface for the hole's periodic images. Each functional takes the same structure, which r²SCAN+rVV10 in our DFT code relaxed, mostly from a learned potential's proposal. Each element's binding energies are tied to one measured line, so the functionals' agreement on their size shows little, and it's their changes between members that test them. The runs have a frozen core, and on our test molecules r²SCAN's 2p shifts of Al, Si, P and S were on average 6 to 7% larger than all-electron PySCF's, by up to 0.6 eV, and some metals' were off by as large a share or more. A small shift whose initial- and final-state parts nearly cancel can be off by a larger one. A member with unlike atoms of an element gives the sort that its note names. Unless the quantity names an element, that atom can be of another element from one member to the next, as the one that binds comes first. Outside metals each face has its own zero, its vacuum level, so a change of binding energy between faces includes that of their potentials, and spectra wouldn't show it as it stands. Members can differ in their site and coverage, and their own records have the known errors."], "members": [{"member": "AlMe3", "note": "2p3/2 of Al in AlMe3, bonded to 3 C, and to O of the surface; counted from free AlMe3's Al bonded to 3 C; its sort is unchecked against measurements", "r²SCAN": -3.16, "RPBE": -3.24, "PBEsol": -3.18}, {"member": "AlMe2Cl", "note": "2p3/2 of Al in AlMe2Cl, bonded to 2 C and Cl, and to O of the surface; counted from free AlMe2Cl's Al bonded to 2 C and Cl; its sort is unchecked against measurements", "r²SCAN": -3.37, "RPBE": -3.44, "PBEsol": -3.38}, {"member": "AlCl3", "note": "2p3/2 of Al in AlCl3, bonded to 3 Cl, and to O of the surface; counted from free AlCl3's Al bonded to 3 Cl; its sort is unchecked against measurements", "r²SCAN": -3.81, "RPBE": -3.87, "PBEsol": -3.81}], "agreement": {"margin": 0.1, "all methods": {"on_each_member's_sign": {"agree": 3, "disagree": 0}, "on_each_pair's_order": {"agree": 3, "disagree": 0}}, "RPBE against r²SCAN": {"on_each_member's_sign": {"agree": 3, "disagree": 0}, "on_each_pair's_order": {"agree": 3, "disagree": 0}, "mean_difference": -0.07, "mean_absolute_difference_as_percent_of_the_mean_size": 2.0, "mean_absolute_difference_in_changes_between_members_as_percent_of_their_mean_size": 3.1}, "PBEsol against r²SCAN": {"on_each_member's_sign": {"agree": 3, "disagree": 0}, "on_each_pair's_order": {"agree": 3, "disagree": 0}, "mean_difference": -0.01, "mean_absolute_difference_as_percent_of_the_mean_size": 0.3, "mean_absolute_difference_in_changes_between_members_as_percent_of_their_mean_size": 3.1}}}, {"quantity": "C 1s binding energy from the Fermi level, in eV", "methods_and_checks": ["Plane-wave PAW DFT in VASP 6.6.1, as the difference of total energies with and without a core hole, corrected on a surface for the hole's periodic images. Each functional takes the same structure, which r²SCAN+rVV10 in our DFT code relaxed, mostly from a learned potential's proposal. Each element's binding energies are tied to one measured line, so the functionals' agreement on their size shows little, and it's their changes between members that test them. The runs have a frozen core, and on our test molecules r²SCAN's 2p shifts of Al, Si, P and S were on average 6 to 7% larger than all-electron PySCF's, by up to 0.6 eV, and some metals' were off by as large a share or more. A small shift whose initial- and final-state parts nearly cancel can be off by a larger one. A member with unlike atoms of an element gives the sort that its note names. Unless the quantity names an element, that atom can be of another element from one member to the next, as the one that binds comes first. Outside metals each face has its own zero, its vacuum level, so a change of binding energy between faces includes that of their potentials, and spectra wouldn't show it as it stands. Members can differ in their site and coverage, and their own records have the known errors."], "members": [{"member": "AlMe3", "note": "1s of C in AlMe3, bonded to 3 H and Al; its own record has a doubt; its sort is unchecked against measurements. With a hole in every cell the work function is under 2 eV, so the species probably draws too many electrons.", "r²SCAN": 283.57, "RPBE": 283.67, "PBEsol": 283.64}, {"member": "AlMe2Cl", "note": "1s of C in AlMe2Cl, bonded to 3 H and Al; its own record has a doubt; its sort is unchecked against measurements. With a hole in every cell the work function is under 2 eV, so the species probably draws too many electrons.", "r²SCAN": 283.76, "RPBE": 283.83, "PBEsol": 283.81}], "agreement": {"margin": 0.1, "all methods": {"on_each_member's_sign": {"agree": 2, "disagree": 0}, "on_each_pair's_order": {"agree": 1, "disagree": 0}}, "RPBE against r²SCAN": {"on_each_member's_sign": {"agree": 2, "disagree": 0}, "on_each_pair's_order": {"agree": 1, "disagree": 0}, "mean_difference": 0.085, "mean_absolute_difference_as_percent_of_the_mean_size": 0.0, "mean_absolute_difference_in_changes_between_members_as_percent_of_their_mean_size": 15.8}, "PBEsol against r²SCAN": {"on_each_member's_sign": {"agree": 2, "disagree": 0}, "on_each_pair's_order": {"agree": 1, "disagree": 0}, "mean_difference": 0.06, "mean_absolute_difference_as_percent_of_the_mean_size": 0.0, "mean_absolute_difference_in_changes_between_members_as_percent_of_their_mean_size": 10.5}}}, {"quantity": "Cl 2p3/2 binding energy from the Fermi level, in eV", "methods_and_checks": ["Plane-wave PAW DFT in VASP 6.6.1, as the difference of total energies with and without a core hole, corrected on a surface for the hole's periodic images. Each functional takes the same structure, which r²SCAN+rVV10 in our DFT code relaxed, mostly from a learned potential's proposal. Each element's binding energies are tied to one measured line, so the functionals' agreement on their size shows little, and it's their changes between members that test them. The runs have a frozen core, and on our test molecules r²SCAN's 2p shifts of Al, Si, P and S were on average 6 to 7% larger than all-electron PySCF's, by up to 0.6 eV, and some metals' were off by as large a share or more. A small shift whose initial- and final-state parts nearly cancel can be off by a larger one. A member with unlike atoms of an element gives the sort that its note names. Unless the quantity names an element, that atom can be of another element from one member to the next, as the one that binds comes first. Outside metals each face has its own zero, its vacuum level, so a change of binding energy between faces includes that of their potentials, and spectra wouldn't show it as it stands. Members can differ in their site and coverage, and their own records have the known errors."], "members": [{"member": "AlMe2Cl", "note": "2p3/2 of Cl in AlMe2Cl, bonded to Al; its own record has a doubt; its sort is unchecked against measurements. With a hole in every cell the work function is under 2 eV, so the species probably draws too many electrons.", "r²SCAN": 199.11, "RPBE": 199.1, "PBEsol": 199.08}, {"member": "AlCl3", "note": "2p3/2 of Cl in AlCl3, bonded to Al; its sort is unchecked against measurements", "r²SCAN": 199.62, "RPBE": 199.6, "PBEsol": 199.59}], "agreement": {"margin": 0.1, "all methods": {"on_each_member's_sign": {"agree": 2, "disagree": 0}, "on_each_pair's_order": {"agree": 1, "disagree": 0}}, "RPBE against r²SCAN": {"on_each_member's_sign": {"agree": 2, "disagree": 0}, "on_each_pair's_order": {"agree": 1, "disagree": 0}, "mean_difference": -0.015, "mean_absolute_difference_as_percent_of_the_mean_size": 0.0, "mean_absolute_difference_in_changes_between_members_as_percent_of_their_mean_size": 2.0}, "PBEsol against r²SCAN": {"on_each_member's_sign": {"agree": 2, "disagree": 0}, "on_each_pair's_order": {"agree": 1, "disagree": 0}, "mean_difference": -0.03, "mean_absolute_difference_as_percent_of_the_mean_size": 0.0, "mean_absolute_difference_in_changes_between_members_as_percent_of_their_mean_size": 0.0}}}]}